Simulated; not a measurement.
{"formula": "Ca4Pu3ZrN8", "space_group": "R-3m", "property": "magnetic ground state among collinear orders", "method": {"name": "r²SCAN", "program": "dft", "known_error": "On compounds of Ce, Yb and the actinides in our tests, it told rightly whether a magnet has a net moment or is an antiferromagnet in 29 of 41, and gave moments to 30 of 43 that have no magnetic order."}, "notes": ["The moments are spins alone, and a site's is that within a sphere whose radius is about 0.4 of its atom's shortest bond.", "A label such as N1 counts that element's sites, in the structure's order.", "A partly filled 5f shell has several states in r²SCAN, and a calculation can end in one that is up to 0.1 eV per atom above the lowest, with another gap and another ranking of the magnetic orders.", "The moments on plutonium are the spins alone, without the orbital moment, which opposes the spin and is usually as large or larger. The real moments on plutonium, and their order, may be quite different, or they may vanish.", "r²SCAN puts the filled 5f levels of plutonium too high and the empty ones too low, so the real gap may be much wider than r²SCAN's. Spin–orbit coupling, which is left out, splits the 5f bands of plutonium, and may change the band gap markedly."], "caution": "Some of these results are doubtful; see the notes after them.", "structure": {"cell": {"a": 6.909, "c": 16.977}, "sites": [["Ca", "3a", 0, 0, 0], ["Ca", "9e", 0.5, 0, 0], ["Pu", "9d", 0.5, 0, 0.5], ["Zr", "3b", 0, 0, 0.5], ["N", "6c", 0, 0, 0.2397], ["N", "18h", 0.1623, 0.8377, 0.5726]], "relaxed_in": "r²SCAN", "starting_structure": "a calculated one from the Alexandria database"}, "values": {"magnetic_order": "ferromagnetic", "kind_of_order_is_decided_in_this_method": true, "net_moment_μB_per_formula_unit": 12.0, "magnetisation_T": 0.6, "site_moments_μB": {"Pu": 3.69, "Zr": 0.04, "N1": -0.15, "N2": -0.09}, "list_of_orders": [{"order": "parallel spins", "energy_meV_per_magnetic_atom": 0}, {"order": "spins opposed in none of the Pu–Pu pairs at 3.45 Å and all at 6.00 Å", "energy_meV_per_magnetic_atom": 0.9}, {"order": "spins opposed in 1/3 of the Pu–Pu pairs at 3.45 Å and 1/3 at 6.00 Å", "energy_meV_per_magnetic_atom": 33}, {"order": "spins opposed in 1/3 of the Pu–Pu pairs at 3.45 Å and 1/6 at 6.00 Å", "energy_meV_per_magnetic_atom": 33}]}, "ground_state": {"method": "r²SCAN", "program": "dft", "energy_above_hull_meV_per_atom": null}, "notes_on_the_results": {"notes": ["By their coarse meshes of k-points, the list's energies can be several meV off.", "This is the lowest state found from eight collinear starts. The list's distances and energies, per Pu, are from rougher runs with fewer k-points, on the structure relaxed from parallel spins. With the full k-points, and relaxed only where that promised a gain, the best other state lies 1.1 meV per Pu higher. The list leaves out further states, from +55 up.", "An order of the f orbitals shifts atoms by up to 0.02 Å, which is averaged out in the structure that is given.", "The f electrons can settle in several states here, and a plain start needn't reach the lowest. So after a first relaxation and search of the magnetic orders, the DFT code searched for it, on coarse settings and with no symmetry imposed. The r²SCAN structure and order were then found again, starting from that search's orbitals, which may have less symmetry than the structure that is given. A lower state may still exist, as in a larger cell. The starts and orders that this record tells of are the second search's. Each search of the orbitals was also tried with a negligible U, of 10⁻⁶ eV, which can change where it ends. The crystal isn't compared with competing phases, since their orbitals weren't searched in that way. The ground state wasn't run with spin–orbit coupling, since such a run can't be started from chosen orbitals here."]}}